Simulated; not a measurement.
{"material": "amorphous SiO₂/largely crystalline HfO₂ with an oxide layer of 75% La and 25% Al", "family": "dipole layers between amorphous silica and largely crystalline hafnia", "design": {"dopant": "La", "codopant": "Al", "share": 25}, "added_cations_1e14_per_cm2": {"Al": 1.81, "La": 5.44}, "method": "Learned potentials made this structure. NEP89 quenched the two films, and PET-MAD relaxed them, and then, with every mass set to 25 u, melted the middle of the stack at 5000 K, held it at 3200 K for 4.5 ps, cooled it to 1400 K in 9 ps and then to 100 K, and relaxed it. r²SCAN at 500 eV (PAW, Γ point, dipole correction) then relaxed it for up to 12 steps, towards 0.12 eV/Å. Atoms tagged 0 stayed where the potentials put them, and those tagged 2 moved as one body. The undoped stacks' and crystalline oxides' values were calculated beforehand in the DFT code, with the same PAW files. A threshold shift is the vacuum step of a blank, which is the same stack with a layer of HfO₂, less this stack's.", "check_against_measurements": "This method missed its check: for six elements, differences between mean shifts were 0.32 V off, where 0.25 was allowed and predicting no change gives 0.44. That supports a large change's direction, and not its size. The other quantities are unchecked. Measured with Al alone, in other stacks: +40 mV for each 10¹⁴/cm² (Suarez-Segovia et al., IEEE Electron Device Letters), and +0.12 V for 0.56 nm of its oxide (Zheng et al., IEEE Transactions on Electron Devices, 2022).", "limits": "There is no silicon channel, gate metal or fixed charge, and the layer was put at the interface by hand. The potentials have no explicit long-range electrostatics. PET-MAD's energies favour large dipoles more than r²SCAN's do, so it probably exaggerates differences between layers. The slab's free faces can set its gap. The melt's height is fixed by an assumed volume for each oxide, which the added thickness mostly repeats.", "note": "This is one small glass. Its step scatters from glass to glass by 0.6 to 1.2 V, depending on the layer, so only the mean of many is a prediction. A state's shares are as the DFT code divides it among the atoms, and another division would give other shares.", "zero_of_the_shifts": "The blank only adds HfO₂ to HfO₂, which should shift nothing, yet its vacuum step lies 0.26 ± 0.05 V from that of the stack with no layer, for an unknown cause. So the zero of these shifts is unsure by about that much, and those from the blank were mostly more negative than the measured ones.", "threshold_shift_of_all_cells_V": {"mean": -0.486, "standard_error": 0.073, "cells": 128, "mean_from_the_stack_with_no_layer": -0.221}, "r2SCAN": {"vacuum_step_hafnia_less_silica_eV": -2.178, "slab_gap_eV": 3.364, "highest_filled_state_shares": {"Si": 0.01, "O": 0.94, "Hf": 0.01, "La": 0.04, "Al": 0.0}, "lowest_empty_state_shares": {"Si": 0.0, "O": 0.39, "Hf": 0.61, "La": 0.0, "Al": 0.0}, "threshold_shift_V": 0.552, "largest_force_left_eV_per_angstrom": 0.557, "dopants": {"Al": {"effective_coordination_number": 3.93, "oxygen_bond_angstrom": 1.793, "share_of_its_oxygens_on_Si": 0.12, "share_of_its_oxygens_on_Hf": 0.5}, "La": {"effective_coordination_number": 6.01, "oxygen_bond_angstrom": 2.485, "share_of_its_oxygens_on_Si": 0.48, "share_of_its_oxygens_on_Hf": 0.36}}, "Si_O_Si_bridges": 44, "oxygens_on_one_Si": 8, "O_O_bonds": 0}, "structure_from_the_learned_potentials": {"cell_angstrom": [10.5, 10.5, 29.0], "elements": "Si Si O O Si O O Si O Si Si Si O O O O Si Si O O O O Si O O O O O Si O Si O O O O O Si O Si O Si O O O O O O O O O Si O Si Si Si Si O Si O O O O O Si Si O O O O O O Si O O O O O O Hf O O O O O Hf O O Hf O Hf O O Hf O O O Hf Hf O Hf Hf O O Hf O O O O Hf Hf O Hf Hf Hf O O O O Hf O O O O O O O Hf O Hf Hf O O Hf O O O O Hf Hf Hf O Hf O O O O O La O La La O O O O O La O Al O La O La Al", "tags": "10011110111001011101001010100101101010011100011111101000111000010011101011221221211222222111112112122221121222212121111222111111212221212121112211111111111111111111", "positions_angstrom": [[6.148, 4.099, 12.355], [10.06, 7.42, 6.218], [2.42, 7.739, 7.356], [3.816, 7.896, 9.61], [10.491, 8.861, 11.26], [0.798, 3.549, 9.37], [8.162, 6.029, 9.928], [6.4, 3.985, 6.764], [5.313, 9.835, 10.105], [1.803, 1.825, 11.76], [6.63, 1.033, 12.506], [7.18, 6.887, 5.912], [9.618, 8.591, 7.27], [4.124, 8.503, 12.082], [2.889, 2.609, 8.28], [0.765, 7.551, 11.973], [10.302, 3.602, 10.615], [7.705, 4.51, 9.602], [6.654, 5.325, 5.822], [0.235, 2.404, 11.648], [2.307, 5.9, 5.56], [6.117, 7.909, 5.181], [3.485, 4.486, 11.35], [0.992, 3.598, 6.754], [4.145, 4.406, 9.884], [8.722, 7.001, 5.352], [8.847, 3.418, 9.995], [6.251, 1.048, 8.328], [8.091, 9.01, 7.634], [4.669, 4.789, 12.396], [3.432, 8.661, 8.206], [2.104, 0.874, 10.498], [0.114, 9.969, 12.386], [0.709, 1.144, 8.202], [6.63, 4.205, 10.802], [4.889, 4.062, 7.334], [7.962, 7.109, 11.176], [2.571, 5.163, 8.035], [4.986, 8.916, 5.806], [2.42, 5.657, 11.57], [1.537, 0.09, 9.189], [0.804, 5.608, 13.79], [0.806, 8.001, 5.314], [0.138, 6.085, 6.979], [6.625, 2.439, 6.183], [5.743, 8.257, 14.129], [7.076, 0.935, 10.935], [8.363, 6.602, 12.656], [0.687, 9.353, 9.82], [9.019, 8.313, 10.871], [4.952, 8.367, 10.695], [2.778, 10.134, 8.199], [0.968, 5.962, 12.19], [1.266, 2.675, 8.089], [3.678, 4.028, 8.4], [6.469, 0.862, 6.703], [6.361, 7.578, 10.97], [4.654, 9.216, 13.456], [6.03, 2.526, 12.735], [7.447, 4.266, 7.963], [7.717, 10.283, 6.647], [4.834, 8.659, 7.412], [3.55, 8.438, 5.119], [6.622, 0.124, 9.613], [1.484, 5.181, 6.809], [7.299, 7.582, 7.397], [1.939, 1.324, 13.272], [7.762, 9.595, 9.096], [6.829, 4.792, 13.626], [5.354, 0.035, 5.778], [3.474, 9.668, 14.452], [2.321, 7.546, 5.741], [10.286, 7.618, 19.573], [8.085, 2.782, 18.048], [3.706, 4.334, 23.83], [6.152, 7.828, 23.877], [8.16, 0.857, 20.024], [6.471, 6.076, 22.065], [7.588, 0.828, 22.345], [2.783, 9.517, 18.125], [3.751, 6.073, 21.869], [10.3, 4.574, 19.456], [2.609, 7.892, 20.239], [9.005, 9.576, 21.868], [7.589, 4.327, 22.351], [8.959, 7.829, 23.826], [3.705, 0.829, 23.82], [2.34, 7.825, 22.347], [6.147, 0.824, 23.87], [1.457, 4.157, 18.309], [5.078, 4.392, 19.95], [9.728, 9.686, 15.074], [9.145, 9.424, 19.708], [7.814, 6.041, 18.303], [8.953, 0.83, 23.822], [5.237, 0.775, 20.031], [1.409, 7.996, 18.386], [10.253, 6.076, 23.454], [2.315, 6.087, 18.387], [2.34, 4.328, 22.351], [5.005, 9.574, 23.449], [6.47, 2.578, 22.063], [1.225, 9.577, 22.067], [6.463, 4.409, 18.409], [5.469, 9.621, 18.118], [6.15, 4.323, 23.881], [2.948, 6.666, 15.135], [8.999, 2.582, 21.869], [5.002, 6.075, 23.457], [2.337, 0.828, 22.35], [3.75, 2.584, 21.87], [9.043, 6.081, 19.82], [7.592, 7.826, 22.351], [4.06, 2.555, 19.766], [1.221, 6.076, 22.06], [0.299, 9.96, 18.782], [3.267, 3.926, 14.964], [7.8, 7.844, 20.203], [9.191, 2.748, 19.698], [8.957, 4.334, 23.827], [3.753, 9.574, 21.864], [1.22, 2.577, 22.06], [2.661, 0.842, 20.108], [5.094, 7.764, 19.843], [2.579, 4.232, 20.191], [0.337, 2.262, 18.702], [1.671, 0.817, 18.112], [7.958, 9.466, 18.118], [10.252, 9.576, 23.456], [3.872, 6.079, 19.721], [0.902, 7.824, 23.877], [0.896, 0.828, 23.878], [5.002, 2.577, 23.456], [5.182, 6.024, 17.985], [0.9, 4.324, 23.877], [7.818, 4.281, 20.214], [3.709, 7.827, 23.819], [4.059, 9.562, 19.737], [10.251, 2.577, 23.454], [6.531, 7.765, 18.311], [6.666, 4.23, 16.348], [6.612, 0.769, 18.436], [6.476, 9.575, 22.057], [8.999, 6.078, 21.868], [10.412, 4.994, 11.423], [0.969, 4.603, 16.46], [8.903, 3.076, 15.092], [1.384, 8.59, 14.676], [2.85, 2.61, 18.07], [10.089, 1.142, 14.046], [3.481, 1.713, 14.987], [2.819, 3.068, 11.658], [6.9, 1.119, 16.378], [6.791, 7.488, 16.351], [1.659, 0.879, 16.131], [0.711, 7.772, 16.624], [7.512, 9.477, 15.337], [5.339, 0.157, 13.009], [2.022, 5.163, 15.155], [5.535, 2.532, 18.298], [5.154, 6.055, 15.23], [7.842, 0.638, 13.457], [8.805, 5.34, 14.56], [7.641, 2.74, 16.252]]}, "structure_after_r2SCAN": {"cell_angstrom": [10.5, 10.5, 29.0], "elements": "Si Si O O Si O O Si O Si Si Si O O O O Si Si O O O O Si O O O O O Si O Si O O O O O Si O Si O Si O O O O O O O O O Si O Si Si Si Si O Si O O O O O Si Si O O O O O O Si O O O O O O Hf O O O O O Hf O O Hf O Hf O O Hf O O O Hf Hf O Hf Hf O O Hf O O O O Hf Hf O Hf Hf Hf O O O O Hf O O O O O O O Hf O Hf Hf O O Hf O O O O Hf Hf Hf O Hf O O O O O La O La La O O O O O La O Al O La O La Al", "tags": "10011110111001011101001010100101101010011100011111101000111000010011101011221221211222222111112112122221121222212121111222111111212221212121112211111111111111111111", "positions_angstrom": [[6.214, 3.794, 12.201], [10.06, 7.42, 6.218], [2.42, 7.739, 7.356], [3.797, 7.841, 9.566], [10.471, 8.784, 11.146], [0.807, 3.56, 9.343], [7.878, 5.866, 10.222], [6.4, 3.985, 6.764], [5.224, 9.851, 10.042], [1.824, 1.854, 11.691], [6.672, 0.863, 12.463], [7.18, 6.887, 5.912], [9.618, 8.591, 7.27], [3.917, 8.515, 11.971], [2.889, 2.609, 8.28], [0.815, 7.521, 11.871], [10.296, 3.622, 10.565], [7.617, 4.382, 9.617], [6.654, 5.325, 5.822], [0.274, 2.48, 11.637], [2.307, 5.9, 5.56], [6.117, 7.909, 5.181], [3.543, 4.464, 11.331], [0.992, 3.598, 6.754], [4.148, 4.524, 9.851], [8.722, 7.001, 5.352], [8.851, 3.385, 9.967], [6.251, 1.048, 8.328], [8.091, 9.01, 7.634], [4.784, 4.627, 12.37], [3.432, 8.661, 8.206], [2.06, 0.829, 10.482], [0.078, 9.882, 12.288], [0.709, 1.144, 8.202], [6.484, 3.704, 10.599], [4.889, 4.062, 7.334], [7.85, 7.138, 11.285], [2.571, 5.163, 8.035], [4.986, 8.916, 5.806], [2.492, 5.606, 11.707], [1.517, 0.068, 9.16], [0.643, 5.514, 13.633], [0.806, 8.001, 5.314], [0.138, 6.085, 6.979], [6.625, 2.439, 6.183], [5.354, 7.915, 14.071], [7.073, 0.876, 10.892], [8.168, 7.03, 12.873], [0.664, 9.306, 9.73], [9.038, 8.139, 10.74], [4.866, 8.393, 10.661], [2.778, 10.134, 8.199], [0.954, 5.926, 12.093], [1.266, 2.675, 8.089], [3.678, 4.028, 8.4], [6.469, 0.862, 6.703], [6.286, 7.679, 11.025], [4.518, 9.075, 13.38], [5.909, 2.281, 12.779], [7.447, 4.266, 7.963], [7.717, 10.283, 6.647], [4.834, 8.659, 7.412], [3.55, 8.438, 5.119], [6.577, 0.089, 9.583], [1.484, 5.181, 6.809], [7.299, 7.582, 7.397], [1.991, 1.366, 13.189], [7.726, 9.559, 9.097], [7.21, 4.556, 13.173], [5.354, 0.035, 5.778], [3.388, 9.72, 14.295], [2.321, 7.546, 5.741], [9.997, 6.931, 18.931], [7.709, 2.131, 17.452], [3.428, 3.663, 23.182], [5.873, 7.158, 23.23], [7.858, 0.183, 19.403], [6.193, 5.406, 21.418], [7.31, 0.158, 21.698], [2.451, 8.853, 17.459], [3.472, 5.402, 21.222], [10.017, 3.877, 18.946], [2.323, 7.228, 19.588], [8.727, 8.905, 21.221], [7.31, 3.657, 21.704], [8.681, 7.158, 23.179], [3.427, 0.158, 23.173], [2.061, 7.155, 21.7], [5.868, 0.153, 23.223], [1.135, 3.504, 17.777], [4.772, 3.736, 19.274], [9.747, 9.496, 14.928], [8.863, 8.749, 19.074], [7.622, 5.255, 17.595], [8.674, 0.16, 23.174], [4.928, 0.078, 19.371], [1.096, 7.308, 17.724], [9.975, 5.405, 22.807], [2.052, 5.424, 17.764], [2.062, 3.657, 21.704], [4.726, 8.904, 22.801], [6.192, 1.908, 21.416], [0.947, 8.906, 21.42], [6.145, 3.73, 17.744], [5.19, 8.899, 17.467], [5.872, 3.653, 23.233], [2.752, 6.562, 14.987], [8.72, 1.911, 21.222], [4.724, 5.404, 22.809], [2.058, 0.158, 21.702], [3.471, 1.914, 21.223], [8.759, 5.39, 19.175], [7.313, 7.155, 21.703], [3.779, 1.884, 19.138], [0.942, 5.405, 21.413], [0.006, 9.273, 18.173], [3.078, 3.884, 14.837], [7.511, 7.144, 19.523], [8.842, 2.08, 19.066], [8.679, 3.663, 23.179], [3.474, 8.903, 21.217], [0.941, 1.906, 21.412], [2.361, 0.193, 19.486], [4.837, 7.115, 19.237], [2.286, 3.58, 19.576], [0.002, 1.614, 18.088], [1.342, 0.167, 17.592], [7.689, 8.839, 17.497], [9.974, 8.905, 22.809], [3.622, 5.457, 19.074], [0.623, 7.154, 23.229], [0.617, 0.158, 23.231], [4.723, 1.906, 22.808], [4.97, 5.453, 17.358], [0.622, 3.654, 23.23], [7.502, 3.625, 19.595], [3.43, 7.156, 23.172], [3.776, 8.861, 19.065], [9.972, 1.906, 22.806], [6.333, 7.129, 17.642], [6.129, 3.452, 15.734], [6.322, 0.068, 17.764], [6.197, 8.904, 21.41], [8.72, 5.408, 21.221], [10.404, 5.093, 11.207], [0.593, 4.133, 15.998], [8.739, 2.786, 14.922], [1.271, 8.51, 14.39], [2.553, 2.0, 17.47], [10.173, 1.077, 13.998], [3.488, 1.639, 14.987], [2.894, 3.026, 11.486], [6.585, 0.48, 15.784], [6.905, 6.785, 15.754], [1.441, 0.451, 15.667], [0.227, 6.948, 16.054], [7.614, 8.851, 14.589], [5.59, -0.247, 12.942], [1.769, 5.084, 15.022], [5.18, 1.829, 17.654], [4.89, 5.657, 14.706], [7.958, 0.569, 13.343], [8.798, 5.153, 14.771], [7.293, 2.116, 15.616]]}, "run_times": ["melt and quench of 2 cells with the learned potential PET-MAD, 64 runs (164 atoms): 2,437 to 4,564 s each on 4 vCPUs (AMD EPYC, Intel Xeon).", "r²SCAN relaxation, 128 runs (164 atoms): 139 to 1,220 s each on 16 vCPUs (AMD EPYC, Intel Xeon).", "HSE06 single point, 4 runs (164 atoms): 522 to 1,167 s each on 16 vCPUs (AMD EPYC, Intel Xeon)."]}